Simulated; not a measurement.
{"formula": "WS2", "space_group": "P6_3/mmc", "property": "Seebeck coefficient against doping and temperature", "of": {"carriers": "electrons"}, "method": {"name": "Boltzmann equation at a constant relaxation time, on r²SCAN's bands with spin–orbit coupling and without rVV10", "program": "The DFT code and BoltzTraP2 26.3.1", "known_error": "In our only tests with gaps over 1 eV in r²SCAN, on three oxides and TiCoSb, whose gaps reach 2.2 eV, it fell short of all 14 measured coefficients, typically by a third. Our checks add no k-points between the lines that a note describes, so a value can occasionally be off by several times what they show, above all where many bands cross near an edge, as in a supercell."}, "notes": ["Each mass is that of one parabolic band with as many electrons and the same conductivity or Seebeck coefficient. Those are of the electrons alone, and count the undoped crystal's own among them.", "The values without an axis are for grains of all orientations side by side.", "While one sign of carrier conducts, the coefficient depends on how the relaxation time changes with energy, and not on its length. The second set of values has scattering in proportion to the density of states, which in doped crystals missed measurements by more, nearly always falling short, and sometimes had the wrong sign.", "Doping only moves the Fermi level in the static crystal's bands, which is crude at 10²¹ per cm³. Phonon drag and polarons are left out, and whether the crystal can be so doped or so heated isn't calculated.", "The remaining notes are on the crystal's structure and ground state.", "A crystal with this formula and space group has been made, but this one began from another, predicted structure, and needn't have the same arrangement of atoms.", "The gap in r²SCAN+rVV10 is typically 20 to 30% too narrow, by our tests."], "caution": "Some of these results are doubtful; see the notes after them.", "values": {"net_doping_per_cm3": [1e+18, 1e+19, 1e+20, 1e+21], "seebeck_coefficient_microvolt_per_K": {"300 K": [-621, -424, -237, -86], "600 K": [-720, -522, -326, -144], "900 K": [-745, -569, -372, -181]}, "seebeck_coefficient_with_scattering_by_density_of_states_microvolt_per_K": {"300 K": [-546, -349, -167, -51], "600 K": [-653, -455, -262, -98], "900 K": [-543, -511, -317, -136]}, "seebeck_coefficient_by_axis_microvolt_per_K": {"a": {"300 K": [-632, -435, -247, -89], "600 K": [-728, -530, -333, -149], "900 K": [-753, -576, -378, -186]}, "c": {"300 K": [-599, -402, -214, -77], "600 K": [-700, -502, -306, -130], "900 K": [-718, -551, -354, -165]}}, "conductivity_over_relaxation_time_1e18_per_ohm_m_s": {"300 K": [0.044, 0.44, 4.3, 41], "600 K": [0.041, 0.4, 4.0, 38], "900 K": [0.037, 0.36, 3.6, 34]}, "conductivity_over_relaxation_time_by_axis_1e18_per_ohm_m_s": {"a": {"300 K": [0.045, 0.45, 4.5, 47], "600 K": [0.045, 0.45, 4.5, 43], "900 K": [0.042, 0.41, 4.1, 39]}, "c": {"300 K": [0.042, 0.42, 4.0, 30], "600 K": [0.032, 0.32, 3.2, 27], "900 K": [0.027, 0.27, 2.6, 23]}}, "undoped_seebeck_coefficient_microvolt_per_K": {"600 K": -107, "900 K": -59}, "undoped_seebeck_coefficient_with_scattering_by_density_of_states_microvolt_per_K": {"600 K": 812, "900 K": 571}, "undoped_seebeck_coefficient_by_axis_microvolt_per_K": {"a": {"600 K": -168, "900 K": -116}, "c": {"600 K": null, "900 K": null}}, "undoped_conductivity_over_relaxation_time_1e18_per_ohm_m_s": {"600 K": 0.0001, "900 K": 0.0084}, "undoped_conductivity_over_relaxation_time_by_axis_1e18_per_ohm_m_s": {"a": {"600 K": 0.00011, "900 K": 0.009}, "c": {"600 K": 9.1e-05, "900 K": 0.0073}}, "undoped_carriers_of_each_sign_per_cm3": {"600 K": 1300000000000000.0, "900 K": 1.1e+17}, "fermi_level_above_the_conduction_band_bottom_eV": {"300 K": [-0.11, -0.05, 0.01, 0.12], "600 K": [-0.3, -0.18, -0.05, 0.1], "900 K": [-0.5, -0.32, -0.14, 0.07]}, "conductivity_mass_in_electron_masses": {"300 K": [0.65, 0.65, 0.65, 0.69], "600 K": [0.7, 0.7, 0.7, 0.75], "900 K": [0.77, 0.78, 0.78, 0.83]}, "seebeck_mass_in_electron_masses": {"300 K": [2.7, 2.7, 2.8, 3.0], "600 K": [2.9, 2.9, 2.9, 2.9], "900 K": [2.8, 2.8, 2.8, 2.7]}, "highest_power_factor_over_relaxation_time_1e10_W_per_m_K2_s": {"300 K": 34, "600 K": 79, "900 K": 110}, "doping_at_that_power_factor_per_cm3": {"300 K": 5e+20, "600 K": 9e+20, "900 K": 1e+21}, "seebeck_coefficient_at_that_power_factor_microvolt_per_K": {"300 K": -129, "600 K": -156, "900 K": -181}, "gap_of_these_bands_eV": 1.18}, "structure": {"cell": {"a": 3.173, "c": 12.623}, "sites": [["W", "2b", 0, 0, 0.25], ["S", "4f", "1/3", "2/3", 0.1263]], "relaxed_in": "r²SCAN+rVV10", "starting_structure": "a calculated one from the Open Quantum Materials Database"}, "ground_state": {"method": "r²SCAN+rVV10", "program": "dft", "energy_above_hull_meV_per_atom": 6, "magnetic_order": "none"}, "notes_on_the_results": {"notes": ["The undoped crystal's own electrons and holes change the coefficient by 10 μV/K or more up to 10¹⁸ per cm³ at 900 K, and the second set's often at heavier doping and lower temperature too. Those values hang on the gap, and on giving electrons and holes the same relaxation time. r²SCAN usually makes a gap too narrow. HSE06 gives these bands a gap of 1.60 eV.", "The bands have a gap of 1.18 eV, against a gap of 1.24 eV without spin–orbit coupling.", "The sums count the calculated bands' states within 1.2 eV of the band edges, with BoltzTraP2's limit on the Fermi function's argument (fd._FD_XMAX) set to 60. For the second set, our script finds the mean squared velocity at each energy in bins of 0.005 meV, on up to eight randomly shifted k-meshes.", "BoltzTraP2 interpolated the bands from 314 k-points that symmetry leaves distinct, and misses further points near the edges by about 1 meV. The crystal's lattice planes lie up to 12.6 Å apart, so each k-point near a band edge was put on a line of 12 across the zone, at right angles to those planes. As a check, the sums were repeated with lines of half as many, and with a Fourier series that is smoother from one line to the next, each time with other random shifts. That changes the given tables of Seebeck coefficients and conductivities by 5% or less, with a coefficient's size taken as at least 86 μV/K and at most 500. Any that it changes by over 5%, or doesn't give, is null, as is an axis's coefficient wherever its conductivity is. So is any mass or power factor that rests on one, or itself changes by over 10%, or whose best doping isn't settled.", "The undoped values hang on the gap, and the coefficient above all on the assumption that electrons and holes have the same relaxation time. At 600 and 900 K the two sets disagree even in its sign, so the bands alone don't settle it. At 600 K they hold only for a perfect crystal, since a real one's defects can outnumber so few carriers. At 300 K so few carriers cross the gap that they aren't given.", "The highest power factor is sought among the dopings of 10¹⁷ to 10²¹ per cm³ that give the coefficient the carriers' own sign, and leave the Fermi level within 0.5 eV of the gap. At 900 K it is still rising at one of those limits.", "The remaining notes are on the crystal's structure and ground state.", "The crystal lies 6 meV per atom above another structure of this formula, a measured one (COD 9012191) in space group P6_3/mmc too but with its atoms arranged differently."]}, "run_times": {"this_property": ["r²SCAN single point, 2 runs (6 atoms): 3 s (98 k-points) and 4 s (432 k-points) on 4 vCPUs (AMD EPYC).", "r²SCAN single point with band energies, 3 runs (6 atoms, 98 k-points): from 3 s (bands at 14 k-points) to 6 s (bands at 79 k-points) on 4 vCPUs (AMD EPYC), summing to 13 s.", "r²SCAN+SOC single point with band energies, 3 runs (6 atoms, 98 k-points): from 17 s (bands at 20 k-points) to 72 s (bands at 195 k-points) on 4 vCPUs, summing to 1.8 min.", "r²SCAN+SOC single point with band energies (6 atoms, 98 k-points, bands at 103 k-points): 8 s on 16 vCPUs (AMD EPYC).", "BoltzTraP2, band interpolation and Boltzmann transport, 3 runs (6 atoms, 6 bands): from 11 s (206 irreducible k-points) to 14 s (314 irreducible k-points) on 4 vCPUs (AMD EPYC), summing to 37 s.", "Together these used 13 vCPU-minutes."]}}